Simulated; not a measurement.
{"formula": "Ac2TeSe2", "space_group": "P-3m1", "property": "band gap", "method": {"name": "HSE06, without phonons or spin–orbit coupling, but for the values that name the coupling", "program": "dft", "known_error": "In our tests on 150 semiconductors to which it gave 1 to 4 eV, HSE06 missed the measured gap by 0.3 eV on average, and was up to about 1 eV too narrow in ionic ones."}, "notes": ["The change that spin–orbit coupling makes to the gap is from HSE06 made self-consistent with it.", "In our tests on 16 gaps under 4 eV, HSE06 with the coupling was 0.2 eV narrower than measured on average, and it can be 1 eV narrower in an ionic crystal."], "structure": {"cell": {"a": 5.039, "c": 8.077}, "sites": [["Ac", "2d", "1/3", "2/3", 0.254], ["Te", "1a", 0, 0, 0], ["Se", "2d", "1/3", "2/3", 0.6403]], "relaxed_in": "r²SCAN+rVV10", "starting_structure": "a calculated one from the Alexandria database"}, "values": {"band_gap_eV": 2.61, "gap_type": "indirect", "valence_top_at": "Γ", "conduction_bottom_at": "M", "least_direct_gap_eV": 3.0, "least_direct_gap_at": "Γ", "band_gap_with_spin_orbit_eV": 2.49, "least_direct_gap_with_spin_orbit_eV": 2.79}, "ground_state": {"method": "r²SCAN+rVV10", "program": "dft", "energy_above_hull_meV_per_atom": 18, "band_gap_eV": 2.27, "band_gap_with_spin_orbit_eV": 2.18, "magnetic_order": "none"}, "run_times": {"this_property": ["HSE06 single point with band energies (5 atoms, 75 k-points, bands at 5 k-points): 46 s on 16 vCPUs (Intel Xeon).", "HSE06 single point (5 atoms, 36 k-points): 9 s on 16 vCPUs (AMD EPYC).", "HSE06+SOC single point (5 atoms, 36 k-points): 2.5 min on 32 vCPUs (Intel Xeon).", "Together these used 94 vCPU-minutes."]}}